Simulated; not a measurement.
{"formula": "Ti3TaC4", "space_group": "Pm-3m", "property": "surface energy and work function", "of": {"face": "(2 1 0)", "terminations": ["Ti2C2, with TiTaC2 at 0.98 Å beneath it as cut", "TiTaC2, with Ti2C2 at 0.98 Å beneath it as cut"]}, "method": {"name": "r²SCAN on a slab", "program": "dft", "known_error": "In our r²SCAN tests, work functions were 0.2 eV too low on average and up to 0.7 (37 faces of 16 crystals), and five elements' mean surface energies within 21% of measurement; compounds' are untested."}, "notes": ["The surface stress is rough: in our test on one face of a metal, it went from 0.8 to 1.9 N/m with the mesh and the thickness.", "The cut breaks 23.5 Ti–Ta (3.09 Å), 23.5 Ti–Ti (3.09 Å), 21.1 Ti–C (2.18 Å) and 7.0 Ta–C (2.18 Å) bonds per nm², for the two new faces together.", "The slab's two sides differ, so its energy and stress are their means, and any pair of numbers is in the order of the terminations.", "The slab is bare and stoichiometric. A learned potential (PET-OMat) chose its cut and starting positions, from which r²SCAN relaxed it, with its middle held. A reconstruction may have been missed, and no other thickness was tried.", "The values leave out spin–orbit coupling."], "values": {"mean_surface_energy_J_per_m2": 2.78, "work_function_eV": [3.82, 3.75], "mean_tensile_surface_stress_averaged_over_directions_N_per_m": 0.8, "outer_atoms_move_out_from_slab_middle_A": [{"Ti": -0.14, "C": -0.05}, {"Ti": -0.15, "Ta": -0.16, "C": -0.02}]}, "structure": {"cell": {"a": 4.366}, "sites": [["Ti", "3c", 0, 0.5, 0.5], ["Ta", "1a", 0, 0, 0], ["C", "1b", 0.5, 0.5, 0.5], ["C", "3d", 0.5, 0, 0]], "relaxed_in": "r²SCAN", "starting_structure": "a calculated one, made by putting other elements into a structure from the Materials Project or the Crystallography Open Database and relaxing it with the learned potential PET-OMat", "slab": {"atoms": 48, "thickness_A": 11.7, "surface_cell": {"a": 4.37, "b": 9.76, "gamma": 90.0}}}, "ground_state": {"method": "r²SCAN", "program": "dft", "energy_above_hull_meV_per_atom": 0, "magnetic_order": "none"}, "run_times": {"this_property": ["The learned potential PET-OMat, first guess at the structure, which DFT may not use (8 atoms): 7 s on 4 vCPUs (Intel Xeon).", "The learned potential PET-OMat, screening and relaxations of candidate slabs, 3 runs (at most 112 atoms): from 31 s (1 face) to 57 s (7 faces) on 16 vCPUs (AMD EPYC), summing to 2.1 min.", "r²SCAN relaxation in a fixed cell (24 atoms, 81 k-points, cell with vacuum, 4 steps): 33 s on 4 vCPUs (Intel Xeon 6975P-C).", "r²SCAN relaxation in a fixed cell, 2 runs (cell with vacuum, 5 steps): 41 s (32 atoms, 54 k-points) and 64 s (48 atoms, 36 k-points) on 16 vCPUs (AMD EPYC).", "r²SCAN single point, 4 runs: from 10 s (8 atoms, 2,535 k-points) to 75 s (24 atoms, 169 k-points, cell with vacuum) on 4 vCPUs, summing to 2.7 min.", "r²SCAN single point, 2 runs (cell with vacuum): 51 s (32 atoms, 117 k-points) and 74 s (48 atoms, 78 k-points) on 16 vCPUs (AMD EPYC).", "Together these used 1.8 vCPU-hours.", "These runs were for 3 cuts of its faces together."]}}